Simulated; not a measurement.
{"formula": "Mg3NiO4", "space_group": "Cmmm", "property": "refractive index and optical absorption", "method": {"name": "r²SCAN+U by independent particles, moved to HSE06's gap, without excitons, local fields, phonons or spin–orbit coupling", "program": "dft", "known_error": "We have no test on magnets, and in our tests on 54 other crystals with direct gaps over 1.2 eV, it missed the refractive index measured below the gap by 3% on average."}, "notes": ["In a magnet one shift for all transitions is crude, and those within an ion's own shell, which colour many such crystals, are missing.", "The onsets share the error of HSE06's gap. In our tests on 44 magnetic insulators of 3d metals, HSE06 missed the measured gap, mostly an edge of absorption, by 0.7 eV on average, and was usually too wide.", "The remaining notes are on the crystal's structure and ground state.", "In our tests on oxides of divalent Mn or Ni, the gap in r²SCAN with a U was mostly too narrow, by up to 1.8 eV.", "r²SCAN+U can choose the wrong magnetic order, or give one to a crystal that really has none."], "values": {"refractive_index_at_long_wavelengths": 1.78, "electronic_permittivity": 3.17, "refractive_index_at_589_nm": 1.8, "birefringence_at_long_wavelengths": 0.002, "birefringence_at_589_nm": 0.002, "abbe_number": 51, "onset_of_direct_absorption_at_1_per_μm_eV": 5.45, "onset_above_band_gap_eV": 0.18, "onset_of_direct_absorption_at_10_per_μm_eV": 5.86, "direct_absorption_at_589_nm_per_μm": 0, "efficiency_of_an_ideal_solar_cell_0.5_μm_thick_by_direct_absorption_percent": 0.0}, "structure": {"cell": {"a": 5.927, "b": 8.39, "c": 2.973}, "sites": [["Mg", "2a", 0, 0, 0], ["Mg", "4f", 0.25, 0.25, 0.5], ["Ni", "2b", 0.5, 0, 0], ["O", "4h", 0.2478, 0, 0.5], ["O", "4i", 0, 0.2484, 0]], "relaxed_in": "r²SCAN+U (U = 2.4 eV on Ni)", "starting_structure": "a calculated one from the Open Quantum Materials Database"}, "ground_state": {"method": "r²SCAN+U", "program": "dft", "energy_above_hull_meV_per_atom": 8, "magnetic_order": "antiferromagnetic"}, "notes_on_the_results": {"notes": ["Every transition is moved up by 1.25 eV, which makes the least direct gap 5.40 eV, as in HSE06. The band gap in HSE06 is 5.27 eV, and without phonons nothing is absorbed between the two.", "The transition across r²SCAN+U's least direct gap is weak: its Kane energy 2|p|²/m is 0.10 eV, as a mean over polarisations (0.00 along a, 0.30 along b and 0.00 along c). No transition at that point up to 3.0 eV higher has a mean Kane energy of 1 eV.", "Some polarisation reaches 1 per μm at 5.40 eV, and at 5.53 eV all of them do, a spread of 0.12 eV. By axis, it is first reached at 5.53 eV along a, 5.40 eV along b and 5.49 eV along c.", "Up to 12 eV, the mean ε₂, smoothed, has peaks of 1.7 at 6.2 eV and 2.3 at 7.4 eV.", "The remaining notes are on the crystal's structure and ground state.", "The crystal lies 8 meV per atom above another structure of this formula, one from the Materials Project in space group Pm-3m."]}, "run_times": {"this_property": ["HSE06 single point with band energies (16 atoms, 48 k-points, bands at 2 k-points, spin-polarised): 21 s on 16 vCPUs (AMD EPYC).", "r²SCAN+U single point with independent-particle optics, 2 runs (16 atoms, 270 k-points, spin-polarised): 21 s (1 k-point for the optics, 35 empty bands) and 4.3 min (48 empty bands) on 16 vCPUs (AMD EPYC).", "Together these used 81 vCPU-minutes."]}}